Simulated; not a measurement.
{"formula": "MnIn2IO8", "space_group": "Cmmm", "property": "effective masses", "method": {"name": "r²SCAN without spin–orbit coupling or phonons, as the bare bands' conductivity masses, averaged over each edge's carriers at 300 K", "program": "The DFT code and BoltzTraP2 26.3.1", "known_error": "We have no test on magnets or on bands as narrow as its holes', whose masses depend strongly on the functional, and whose real carriers often hop as small polarons."}, "notes": ["A carrier's mass is the harmonic mean over directions.", "The distance to the next band is the least at one k-point, among the states within 0.1 eV of the edge.", "The masses are averaged over magnetic domains.", "The moments are held in their order, which a real crystal may have lost at 300 K. Another order, even of nearly the same energy, can halve or double a heavy mass.", "The remaining notes are on the crystal's structure and ground state.", "r²SCAN can choose the wrong magnetic order, or give one to a crystal that really has none."], "caution": "Some of these results are doubtful; see the notes after them.", "values": {"electron_mass_mₑ": 0.38, "electron_masses_by_direction_mₑ": {"along c": 0.35, "along a": 0.36, "along b": 0.46}, "electron_density_of_states_mass_mₑ": 0.37, "effective_density_of_conduction_states_at_300_K_per_cm3": 5.8e+18, "distance_to_the_next_conduction_band_of_its_spin_eV": 0.8, "hole_mass_mₑ": 9.5, "hole_masses_by_direction_mₑ": {"along c": 7.1, "along b": 7.9, "along a": 21}, "hole_density_of_states_mass_mₑ": 8.5, "effective_density_of_valence_states_at_300_K_per_cm3": 6.2e+20, "distance_to_the_next_valence_band_of_its_spin_eV": 0.37}, "structure": {"cell": {"a": 6.497, "b": 6.893, "c": 6.415}, "sites": [["Mn", "2a", 0, 0, 0], ["In", "4l", 0, 0.5, 0.2435], ["I", "2d", 0, 0, 0.5], ["O", "4g", 0.2859, 0, 0], ["O", "4h", 0.2894, 0, 0.5], ["O", "8n", 0, 0.1802, 0.2784]], "relaxed_in": "r²SCAN", "starting_structure": "a calculated one from the Alexandria database"}, "ground_state": {"method": "r²SCAN", "program": "dft", "energy_above_hull_meV_per_atom": 80, "magnetic_order": "antiferromagnetic"}, "notes_on_the_results": {"notes": ["The gap of these bands, 0.90 eV, is well under HSE06's, 2.45, but HSE06 can overstate the gaps of such compounds, so either may be the nearer.", "The magnetic cell is twice as large as the crystal's primitive cell. That folds the bands, so the next band can be the same one, brought from another wavevector.", "The remaining notes are on the crystal's structure and ground state.", "Without a U, the gap in r²SCAN of a compound with moments on an open d shell can be several times too narrow."]}, "run_times": {"this_property": ["r²SCAN single point with band energies, 6 runs (24 atoms, 128 k-points, spin-polarised): from 35 s (bands at 49 k-points) to 76 s (bands at 320 k-points) on 16 vCPUs (Intel Xeon), summing to 5.5 min.", "BoltzTraP2, band interpolation and Boltzmann transport (24 atoms, 6 bands, 480 irreducible k-points): 21 s on 4 vCPUs (Intel Xeon).", "Together these used 89 vCPU-minutes."]}}